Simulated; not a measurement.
{"formula": "Nb2Co2Al", "space_group": "P4/mbm", "property": "magnetocrystalline anisotropy and orbital moments", "method": {"name": "r²SCAN with spin–orbit coupling, in the projected form, by second variation, summed by tetrahedra, without the spins' canting", "program": "dft", "known_error": "On 20 ferromagnetic metals in our tests, given their measured structures and orders, it had the measured easy direction for 16 and the anisotropy constant within a factor of two for 10, but another order can reverse its sign. r²SCAN has no unique form for spins that can tilt. On 60 random magnets with small cells, in the DFT code but with smearing, older PAW data and coarser k-meshes, the spin–orbit part in its multicollinear form, which we trust less, differed from the projected form's by a median of 21%, and had the other sign for 6."}, "notes": ["The anisotropy is for 0 K, and includes the dipolar energy. We haven't tested the orbital moments against measurements.", "The remaining notes are on the crystal's structure and ground state.", "r²SCAN puts the magnetic metals Cr, Fe and Co too low in energy beside many of their compounds, so one that has been made can seem unstable, most of all where that element is among its competing phases.", "r²SCAN can give a metal moments that are too large, or that the real one lacks, and can choose the wrong order."], "structure": {"cell": {"a": 6.853, "c": 3.089}, "sites": [["Nb", "4g", 0.1713, 0.6713, 0], ["Co", "4h", 0.3706, 0.8706, 0.5], ["Al", "2b", 0, 0, 0.5]], "relaxed_in": "r²SCAN", "starting_structure": "a calculated one from the Alexandria database"}, "values": {"anisotropy_constant_MJ_per_m3": 0.55, "anisotropy_energy_meV_per_magnetic_atom": 0.12, "easy_axis": "c", "direction_is_clear_of_the_k_point_error": true, "orbital_moments_μB": {"spins along c": {"Co": 0.043}, "spins along a": {"Co": 0.042}}}, "ground_state": {"method": "r²SCAN", "program": "dft", "energy_above_hull_meV_per_atom": 154, "magnetic_order": "antiferromagnetic"}, "notes_on_the_results": {"notes": ["In the calculated order, spins are parallel out to 3.09 Å, and opposed in all of the Co–Co pairs at 3.80 Å and in none at 3.98 Å. The real crystal's pattern can be another.", "Spin–orbit coupling is added to the collinear state by second variation. In r²SCAN the spin moments within atomic spheres are Co ±1.00 μB.", "The easy axis is c. Spins at right angles to it, along a, cost 0.125 meV per magnetic atom more, so K = 0.55 MJ/m³, to within about 0.01 from the k-points and how they are summed.", "In meV per magnetic atom, the energy along a less that along c is made of +0.118 from spin–orbit coupling in second variation with smearing, +0.002 from removing the smearing and +0.005 from the dipolar fields between the atoms (without a sample's shape). Half the change in each element's spin–orbit energy is Nb +0.030, Co +0.084, Al +0.000. That splits what two elements cause together equally between them, and would add up to the first part if second order were exact.", "Orbital moments are means over a site's atoms, projected on orthogonalised (Löwdin) atomic orbitals, in second variation, and positive where parallel to the atom's spin.", "The dipolar part is summed over the spin density of the run without spin–orbit coupling. It leaves out each atom's field on itself, taking an atom to be all the points that lie nearest to it.", "In its projected form, r²SCAN sees the spin density only along the direction that is being tested, so a tilt of the spins away from that direction has no exchange field. Symmetry lets the spins cant when they lie along some of these directions. The projected form leaves out the energy of that canting, which can exceed the whole anisotropy, and reverse its sign.", "The finest k-mesh has 2,048 points. The directions' energies are summed on it by tetrahedra, which have no smearing but converge more slowly with the k-mesh. The density, the spin and orbital moments and the elements' shares have a Gaussian smearing of 0.1 eV. The PAW data and the cutoff, of 561 eV, are the defaults of the DFT code."]}, "run_times": {"this_property": ["r²SCAN single point (10 atoms, 256 k-points, spin-polarised): 36 s on 4 vCPUs (Intel Xeon).", "NumPy and SciPy, dipolar sum over the spin density: 7 s on 4 vCPUs (Intel Xeon).", "r²SCAN single point with force-theorem magnetic anisotropy, continued from the converged state (10 atoms, 256 k-points, 2,048-point k-mesh for the non-self-consistent bands, spin-polarised): 3.4 min on 4 vCPUs (Intel Xeon).", "Together these used 16 vCPU-minutes."]}}